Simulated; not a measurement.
{"formula": "Zr2Ni5Ir", "space_group": "Pbam", "property": "Mössbauer parameters", "of": {"nucleus": "193Ir"}, "method": {"name": "r²SCAN", "program": "dft", "known_error": "These runs use's own PAW data, which differ from the ground state's."}, "notes": ["Spin–orbit coupling is left out, which can move the gradients at and beside Ir. In our tests it moved some heavy elements' by next to nothing, and Bi's in Bi₂Se₃ by over half."], "structure": {"cell": {"a": 5.326, "b": 10.64, "c": 3.764}, "sites": [["Zr", "4g", 0.2541, 0.3733, 0], ["Ni", "2b", 0, 0, 0.5], ["Ni", "4g", 0.2481, 0.1267, 0], ["Ni", "4h", 0, 0.7511, 0.5], ["Ir", "2d", 0, 0.5, 0.5]], "relaxed_in": "r²SCAN", "starting_structure": "a guess, made by putting other elements into a known structure and scaling its cell"}, "values": {"sites": {"Ir": {"isomer_shift_mm_per_s": 1.15, "quadrupole_splitting_mm_per_s": -2.44, "Vzz_1e21_V_per_m2": -15.7, "asymmetry": 0.2, "Vzz_axis": "at 42° to its shortest bond (to Ni)"}}}, "ground_state": {"method": "r²SCAN", "program": "dft", "energy_above_hull_meV_per_atom": 13, "magnetic_order": "none"}, "notes_on_the_results": {"notes": ["The parameters are for atoms at rest. Velocities are for the γ ray of 73 keV. The splitting has the sign of eQVzz, for the ground level's tabulated quadrupole moment Q of +751 mb (Stone, IAEA, INDC(NDS)-0833, 2021).", "By Löwdin's projections in the DFT code, Ir's d orbitals hold 8.11 electrons, and dxy + dx²−y² − (dxz + dyz)/2 − dz² is 0.00, with z along the axis of Vzz. These counts move charge from anions to cations, so they compare only between sites with like neighbours, and to about 0.03 electron. A positive imbalance makes Vzz more positive, but uneven p orbitals, which aren't counted, often outweigh it.", "The isomer shift is against Ir metal, from the density at the nucleus by a straight line that is fitted to the measured shifts of 7 sites. So few sites make the known error itself unsure, and five of them are complex ions, which we calculated in salts of our own choice."]}, "run_times": {"this_property": ["r²SCAN single point with electric field gradients (16 atoms, 864 k-points): 82 s on 4 vCPUs (Intel Xeon).", "r²SCAN single point with electric field gradients on a coarser k-mesh as a check (16 atoms, 420 k-points): 2.5 min on 4 vCPUs (Intel Xeon).", "r²SCAN single point (16 atoms, 420 k-points): 14 s on 16 vCPUs (AMD EPYC).", "Together these used 19 vCPU-minutes."]}}